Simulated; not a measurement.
{"series": "Defects between the atoms in MgO, at a charge of 0, as scatterers of heat", "what_changes": "the guest", "about": "These values are gathered from the members' own records, and the series may have further members that aren't given here. A pair of members is compared in the methods that have both. The methods disagree on it if two put it in opposite orders, each by more than any stated margin, and it's otherwise too close to tell if one is within that margin. Signs are counted likewise. A percentage is null where the mean size is within the margin. Agreement between methods doesn't show that they're right.", "quantities": [{"quantity": "the thermal resistivity that 1e20 defects per cm³ add at 300 K, in m K/kW", "methods_and_checks": ["Each value is from VASP's force constants in that method, our T-matrix for one defect, and phono3py's Boltzmann equation, with our own sum over the three lowest branches. HSE06 and PBEsol take part of their force constants from r²SCAN, so the three aren't independent. Scattering by free carriers is left out, and for dopants that give them the measured added resistivity is typically four times r²SCAN's. For other impurities r²SCAN's is typically off by a factor of 1.6, either way. Both missed our pass mark of 1.5. Defects nearly always lower the conductivity, so the tally of signs says little here."], "members": [{"member": "C", "r²SCAN": 8.13, "HSE06": 7.94, "PBEsol": 8.66}, {"member": "Ni", "note": "It's rough in r²SCAN and PBEsol, for a reason that its own record gives.", "r²SCAN": 15.1, "PBEsol": 15.1}, {"member": "Zn", "r²SCAN": 17.6, "HSE06": 17.4, "PBEsol": 17.5}], "agreement": {"all methods": {"on_each_member's_sign": {"agree": 3, "disagree": 0}, "on_each_pair's_order": {"agree": 3, "disagree": 0}}, "PBEsol against r²SCAN": {"on_each_member's_sign": {"agree": 3, "disagree": 0}, "on_each_pair's_order": {"agree": 3, "disagree": 0}, "mean_difference": 0.143, "mean_absolute_difference_as_percent_of_the_mean_size": 1.5, "mean_absolute_difference_in_changes_between_members_as_percent_of_their_mean_size": 6.7}, "HSE06 against r²SCAN": {"on_each_member's_sign": {"agree": 2, "disagree": 0}, "on_each_pair's_order": {"agree": 1, "disagree": 0}, "mean_difference": -0.195, "mean_absolute_difference_as_percent_of_the_mean_size": 1.5, "mean_absolute_difference_in_changes_between_members_as_percent_of_their_mean_size": 0.1}}}, {"quantity": "the fall in the conductivity, as a mean over directions, at 300 K with 1e20 defects per cm³, in per cent", "methods_and_checks": ["Each value is from VASP's force constants in that method, our T-matrix for one defect, and phono3py's Boltzmann equation, with our own sum over the three lowest branches. HSE06 and PBEsol take part of their force constants from r²SCAN, so the three aren't independent. Scattering by free carriers is left out, and for dopants that give them the measured added resistivity is typically four times r²SCAN's. For other impurities r²SCAN's is typically off by a factor of 1.6, either way. Both missed our pass mark of 1.5. Defects nearly always lower the conductivity, so the tally of signs says little here."], "members": [{"member": "C", "r²SCAN": 29.0, "HSE06": 28.9, "PBEsol": 30.4}, {"member": "Ni", "note": "It's rough in r²SCAN and PBEsol, for a reason that its own record gives.", "r²SCAN": 43.2, "PBEsol": 43.2}, {"member": "Zn", "r²SCAN": 46.9, "HSE06": 47.1, "PBEsol": 47.0}], "agreement": {"margin": 1.0, "all methods": {"on_each_member's_sign": {"agree": 3, "disagree": 0}, "on_each_pair's_order": {"agree": 3, "disagree": 0}}, "PBEsol against r²SCAN": {"on_each_member's_sign": {"agree": 3, "disagree": 0}, "on_each_pair's_order": {"agree": 3, "disagree": 0}, "mean_difference": 0.5, "mean_absolute_difference_as_percent_of_the_mean_size": 1.3, "mean_absolute_difference_in_changes_between_members_as_percent_of_their_mean_size": 7.8}, "HSE06 against r²SCAN": {"on_each_member's_sign": {"agree": 2, "disagree": 0}, "on_each_pair's_order": {"agree": 1, "disagree": 0}, "mean_difference": 0.05, "mean_absolute_difference_as_percent_of_the_mean_size": 0.4, "mean_absolute_difference_in_changes_between_members_as_percent_of_their_mean_size": 1.7}}}]}